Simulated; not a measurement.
{"material": "amorphous Ge₃₄In₁₀Te₅₆", "family": "selector and phase-change alloys", "design": {"base": "Te", "second": "In", "second_percent": 10, "third": "Ge", "third_percent": 34, "fourth": null, "fourth_percent": 0}, "nominal_atomic_percent": {"Ge": 34.0, "In": 10.0, "Te": 56.0}, "method": "A learned potential (a NEP) cooled 6 melts of about 100 atoms (starting temperature 1200 K) at 0.7 to 2.1 K/ps, under 0.3 GPa, and another, PET-MAD, annealed them. r²SCAN+rVV10 then relaxed each glass's atoms and volume at 0 K. The melts were cooled under a load, which was chosen to bring six trial glasses near their measured densities. So fast a quench leaves more disorder than a real glass has, and the composition may really crystallise or unmix. The cells were relaxed in r²SCAN+rVV10 at one k-point, without spin, first by VASP and then more tightly by our DFT code, which moved a cell's atoms by up to 0.29 Å. The density, the neighbours, the spectrum and HSE06's levels are our DFT code's, of the cells as it left them. The moduli, the formation energy and any dielectric constant are VASP's, of the cells as VASP had left them. A cell counts as relaxed if no force is over 0.15 eV/Å. A learned potential proposes how the ions follow a strain or a field, and directions in which it slides are pinned. That can leave one cell's modulus a fifth too high. The moduli are Voigt's averages, an upper bound. Neighbours are counted within 0.4 Å of the sum of their covalent radii but not across four-membered rings, and their means are over the atoms. The mean bond length averages each kind of bond's median. The formation energy is from the elements' crystals and molecules, whose runs had their own cutoff and k-meshes, with no correction. The electrons' responses are plain r²SCAN's. The spectrum is our DFT code's, of independent electrons on a 2×2×2 mesh, with the empty bands raised by HSE06's shift. Tauc's line is fitted where α is 100,000 to 400,000 per cm. The index is at 1550 nm, from that spectrum alone. The index leaves out the defects' absorption, below the Tauc gap or under 0.25 eV in r²SCAN. A nearly gapless cell's index can be a fifth from the others'. The gap between a cell's HSE06 levels is left out where its gap at Γ in r²SCAN+rVV10 is under 0.25 eV, as such a cell may have a lower state with spin. In plain r²SCAN the mean gap of the cells whose HSE06 gaps are given is 0.43 eV at Γ, but 0.25 eV on the spectrum's mesh, so a gap at Γ can overstate a cell's band gap.", "check_against_measurements": {"summary": "Against measurements on chalcogenide films and glasses, this method's mean error, and its root-mean-square error in a change, were: density 3% low and 4% (32 cases, and 1 with no value); Young's modulus 14% low and 20% (32 cases); index 7% high and 11% (18 cases); dielectric constant κ 4% high and 24% (8 cases, and 2 with no value); Tauc gap 22% low and 29% (27 cases). Over amorphous materials of all sorts, they were 1% high and 2% for 50 bond lengths, and 1% high and 13% for 53 coordination numbers. Between like materials the Tauc gap did no better than predicting no change. There were too few cases to judge dielectric constant κ. No formation energy or thermal conductivity was compared. The check didn't have our DFT code's relaxation, spectra and levels, so the errors with those are untested.", "properties": {"density": {"bar": "met", "least_change_taken_as_resolved": "10%"}, "Young's modulus": {"bar": "missed, with an error in a change of 20%, against a bar of 13% and 44% for predicting no change", "least_change_taken_as_resolved": "22%"}, "refractive index": {"bar": "missed, with an error in a change of 11%, against a bar of 3.5% and 22% for predicting no change", "least_change_taken_as_resolved": "13%"}, "mean bond length": {"bar": "missed, with an error in a change of 2.7% among films, against a bar of 2% and 22% for predicting no change", "least_change_taken_as_resolved": "4%"}, "mean coordination number": {"bar": "missed, with an error in a change of 13% (15% among films), against a bar of 10% and 69% for predicting no change", "least_change_taken_as_resolved": "17%"}}, "failed": {"Tauc gap, between like materials": "an error in a change of 29%, against a bar of 9% and 24% for predicting no change"}}, "density_g_per_cm3": {"mean": 5.588, "standard_error": 0.036, "cells": 6}, "youngs_modulus_gpa": null, "refractive_index": {"mean": 4.42, "standard_error": 0.07, "cells": 6}, "static_dielectric_constant": {"mean": 25.813, "standard_error": 2.536, "cells": 2}, "tauc_gap_ev": {"mean": 0.474, "standard_error": 0.036, "cells": 6}, "mean_coordination": {"mean": 3.027, "standard_error": 0.021, "cells": 6}, "mean_bond_length_angstrom": {"mean": 2.745, "standard_error": 0.011, "cells": 6}, "formation_energy_ev_per_atom": {"mean": -0.038, "standard_error": 0.002, "cells": 6}, "reuss_lower_bound_on_youngs_modulus_gpa": null, "neighbours": {"Ge": {"Ge": {"number": 0.539, "median_distance_angstrom": 2.584}, "Te": {"number": 2.912, "median_distance_angstrom": 2.712}}, "In": {"Ge": {"number": 0.067, "median_distance_angstrom": 2.717}, "Te": {"number": 4.117, "median_distance_angstrom": 2.859}}, "Te": {"Ge": {"number": 1.768, "median_distance_angstrom": 2.712}, "In": {"number": 0.735, "median_distance_angstrom": 2.859}, "Te": {"number": 0.048, "median_distance_angstrom": 2.85}}}, "spectrum": {"note": "Near and below the gap it includes the defect states that so fast a quench leaves. There one cell's transition can dominate, and so coarse a mesh can exaggerate it. Points that those lowest transitions dominate are left out.", "photon_energy_ev": [1.0, 1.5, 2.0, 2.5, 3.0, 3.5], "epsilon_2": [7.219, 10.221, 12.263, 14.026, 15.678, 15.583]}, "each_cells_hse06_gap_between_levels_at_gamma_ev": [0.829, 0.601, 0.553, 0.74, 0.544, null], "hse06_shift_of_the_spectrum_ev": 0.268, "each_cells_refractive_index": [4.18, 4.334, 4.578, 4.666, 4.382, 4.411], "notes_on_the_results": {"why_null": "Values of youngs_modulus_gpa and reuss_lower_bound_on_youngs_modulus_gpa that aren't known to be sound are left out.", "remarks": ["2 of the 6 melts showed Bragg peaks at first, and ended amorphous only when cooled again, faster.", "Cell 2 gave no response to a field. As VASP had left it, its gap in r²SCAN is under 0.25 eV, which is too narrow for a finite field.", "Cell 3 gave no response to a field. As VASP had left it, its gap in r²SCAN is under 0.25 eV, which is too narrow for a finite field.", "HSE06's highest filled and lowest empty levels at Γ may be a defect's.", "HSE06's shift is how much further apart it puts the six levels on each side of the gap, on average, than r²SCAN does.", "Tauc's line is fitted to the cells' mean r²SCAN spectrum of independent electrons, raised by HSE06's shift, where α is 100,000 to 400,000 cm⁻¹.", "The cells that have a spectrum have a mean density of 5.588 g/cm³.", "These cells' mean spectrum absorbs at the index's wavelength (α is about 50,000 cm⁻¹), so that figure is the real part."]}, "run_times": ["melt and quench on a learned NEP in LAMMPS, and an anneal on PET-MAD-S 1.6, 6 runs (100 atoms): 1,053 to 1,311 s each on 4 vCPUs (AMD EPYC).", "r²SCAN+rVV10 relaxation in our DFT code, 6 runs (100 atoms): 54 to 130 s each on 8 vCPUs (AMD EPYC).", "r²SCAN optical spectrum and HSE06 levels in our DFT code, 6 runs (100 atoms): 116 to 359 s each on 16 vCPUs (AMD EPYC, Intel Xeon)."]}